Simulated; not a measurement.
{"formula": "RbLiCl2", "space_group": "Cmcm", "property": "electric field gradients and quadrupole couplings", "method": {"name": "r²SCAN+rVV10", "program": "dft", "known_error": "In our tests on 74 crystals, 83 quadrupole couplings of various elements lay typically 10% from the measured ones, and within 25% four times in five, though small ones can be far off."}, "notes": ["The gradients are for atoms at rest. Vzz is the tensor's principal value of largest size. A coupling is the size of eQVzz/h, for the isotope's tabulated quadrupole moment Q (Stone, IAEA, INDC(NDS)-0833, 2021). A site's number counts its element's sites in the structure's order.", "The remaining notes are on the crystal's structure and ground state.", "The gap of a halide in r²SCAN+rVV10 is typically 25 to 35% too narrow, by our tests."], "structure": {"cell": {"a": 4.09, "b": 14.351, "c": 7.098}, "sites": [["Rb", "4c", 0, 0.3705, 0.25], ["Li", "4c", 0, 0.1046, 0.25], ["Cl", "4a", 0, 0, 0], ["Cl", "4c", 0, 0.6907, 0.25]], "relaxed_in": "r²SCAN+rVV10", "starting_structure": "a calculated one from the Materials Project"}, "values": {"sites": {"Rb": {"Vzz_1e21_V_per_m2": -1.51, "asymmetry": 0.37, "isotope": "87Rb", "quadrupole_coupling_size_MHz": 4.86, "highest_NQR_line_MHz": 2.48}, "Li": {"Vzz_1e21_V_per_m2": -0.037, "asymmetry": 0.43, "isotope": "7Li", "quadrupole_coupling_size_MHz": 0.036, "highest_NQR_line_MHz": 0.018}, "Cl1": {"Vzz_1e21_V_per_m2": 3.19, "asymmetry": 0.34, "Vzz_axis": "at 18° to its shortest bond (to Li)", "isotope": "35Cl", "quadrupole_coupling_size_MHz": 6.3, "highest_NQR_line_MHz": 3.21}, "Cl2": {"Vzz_1e21_V_per_m2": 2.76, "asymmetry": 0.2, "Vzz_axis": "along a", "isotope": "35Cl", "quadrupole_coupling_size_MHz": 5.45, "highest_NQR_line_MHz": 2.74}}}, "ground_state": {"method": "r²SCAN+rVV10", "program": "dft", "energy_above_hull_meV_per_atom": 0, "magnetic_order": "none"}, "notes_on_the_results": {"notes": ["By Löwdin's projections, Cl1's p orbital along the axis of Vzz holds 1.91 electrons, and the two across it 1.95 each on average; Cl2's p orbital along the axis of Vzz holds 1.91 electrons, and the two across it 1.94 each on average. These counts move charge from anions to cations, so they compare only between sites with like neighbours, and to about 0.03 electron. In our tests an imbalance of under 0.2 electron followed the gradient poorly."]}, "run_times": {"this_property": ["r²SCAN+rVV10 single point with electric field gradients (8 atoms, 192 k-points): 9 s on 4 vCPUs (AMD EPYC).", "r²SCAN+rVV10 single point (8 atoms, 192 k-points): 12 s on 4 vCPUs (AMD EPYC).", "Together these used 84 vCPU-seconds."]}}